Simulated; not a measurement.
{"formula": "CuZnPdO4", "space_group": "Imma", "property": "infrared spectrum", "method": {"name": "r²SCAN, from the harmonic vibrations at Γ and the Born charges, with those charges from Berry phases, and with the electronic permittivity in HSE06", "program": "dft", "known_error": "In our tests of r²SCAN on 200 measured infrared and Raman lines of 41 crystals, half of the frequencies were within 1.6% and nine in ten within 7%, soft ones worst, but no intensity was compared with a measurement; none of those tests was on a magnet."}, "notes": ["In our tests HSE06's electronic permittivity was 5% below the measured one in MnO, and 7 to 25% below PBEsol+U's in four oxides.", "By symmetry, the optical modes are 5Ag + 2B1g + 4B2g + 4B3g, seen in Raman spectra alone; 8B1u + 6B2u + 6B3u, seen in infrared spectra alone; and 4Au, seen in neither.", "Only a few kinds of bond are examined in naming a mode's motion, so it may also stretch others.", "The magnetic order has less symmetry than the atoms, and the modes are averaged over its domains, so any splitting that it causes is left out.", "The lines are at their harmonic, transverse frequencies. Stability away from Γ wasn't calculated. Intensities are areas, averaged over directions and for a mole of the formula as it's written. A relative one has the largest as 100, and is null where symmetry forbids the line. Brackets give the direction of the field that is absorbed. Only the main shares of the kinetic energy are given.", "The remaining notes are on the crystal's structure and ground state.", "r²SCAN binds monovalent Cu in oxides too weakly against divalent Cu and the metal, by about 0.1 eV for each Cu atom in our test against measurement. So it makes Cu₂O unstable against CuO and Cu, though the real one is stable.", "r²SCAN can choose the wrong magnetic order, or give one to a crystal that really has none."], "caution": "The crystal's structure or ground state is in some doubt; see the notes after the results.", "structure": {"cell": {"a": 5.684, "b": 5.952, "c": 9.02}, "sites": [["Cu", "4c", 0.25, 0.25, 0.25], ["Zn", "4e", 0, 0.25, 0.6577], ["Pd", "4a", 0, 0, 0], ["O", "8h", 0, 0.0277, 0.2226], ["O", "8i", 0.2358, 0.25, 0.9856]], "relaxed_in": "r²SCAN", "starting_structure": "a calculated one from the Alexandria database"}, "values": {"infrared_active_lines": 20, "strongest_line_cm-1": 538, "its_intensity_km_per_mol": 1220, "total_intensity_km_per_mol": 3327, "highest_polar_longitudinal_frequency_cm-1": 660, "lines": [{"frequency_cm-1": 110, "symmetry": "B3u (∥ a)", "relative_intensity": 0, "raman_active": false, "kinetic_energy": "Cu 81%"}, {"frequency_cm-1": 144, "symmetry": "B3u (∥ a)", "relative_intensity": 3, "raman_active": false, "kinetic_energy": "Zn 53%, Cu 35%"}, {"frequency_cm-1": 148, "symmetry": "Ag", "relative_intensity": null, "raman_active": true, "kinetic_energy": "Zn 79%, O 21%"}, {"frequency_cm-1": 152, "symmetry": "B2u (∥ b)", "relative_intensity": 4, "raman_active": false, "kinetic_energy": "Zn 43%, Pd 41%"}, {"frequency_cm-1": 157, "symmetry": "B2g", "relative_intensity": null, "raman_active": true, "kinetic_energy": "Zn 89%"}, {"frequency_cm-1": 159, "symmetry": "B1u (∥ c)", "relative_intensity": 0, "raman_active": false, "kinetic_energy": "Cu 57%, Zn 36%"}, {"frequency_cm-1": 161, "symmetry": "B3g", "relative_intensity": null, "raman_active": true, "kinetic_energy": "Zn 91%"}, {"frequency_cm-1": 174, "symmetry": "B2u (∥ b)", "relative_intensity": 0, "raman_active": false, "kinetic_energy": "Pd 56%, Cu 27%, O 16%"}, {"frequency_cm-1": 184, "symmetry": "Au", "relative_intensity": null, "raman_active": false, "kinetic_energy": "Cu 57%, Pd 30%"}, {"frequency_cm-1": 194, "symmetry": "B1u (∥ c)", "relative_intensity": 6, "raman_active": false, "kinetic_energy": "Cu 36%, Zn 28%, Pd 25%"}, {"frequency_cm-1": 222, "symmetry": "B3u (∥ a)", "relative_intensity": 11, "raman_active": false, "kinetic_energy": "Cu 41%, Pd 26%, O 17%"}, {"frequency_cm-1": 236, "symmetry": "Au", "relative_intensity": null, "raman_active": false, "kinetic_energy": "Pd 54%, Cu 36%"}, {"frequency_cm-1": 267, "symmetry": "B2g", "relative_intensity": null, "raman_active": true, "kinetic_energy": "O 91%"}, {"frequency_cm-1": 279, "symmetry": "B2u (∥ b)", "relative_intensity": 0, "raman_active": false, "kinetic_energy": "Cu 36%, Zn 32%, Pd 25%"}, {"frequency_cm-1": 300, "symmetry": "Ag", "relative_intensity": null, "raman_active": true, "kinetic_energy": "O 82%, Zn 18%"}, {"frequency_cm-1": 310, "symmetry": "B1u (∥ c)", "relative_intensity": 5, "raman_active": false, "kinetic_energy": "Cu 63%, Pd 19%"}, {"frequency_cm-1": 320, "symmetry": "B1g", "relative_intensity": null, "raman_active": true, "kinetic_energy": "O 100%", "motion": "stretches Cu–O"}, {"frequency_cm-1": 344, "symmetry": "B1u (∥ c)", "relative_intensity": 1, "raman_active": false, "kinetic_energy": "Pd 66%, O 18%"}, {"frequency_cm-1": 383, "symmetry": "B3u (∥ a)", "relative_intensity": 0, "raman_active": false, "kinetic_energy": "O 89%"}, {"frequency_cm-1": 408, "symmetry": "B1u (∥ c)", "relative_intensity": 3, "raman_active": false, "kinetic_energy": "O 75%, Pd 22%"}, {"frequency_cm-1": 411, "symmetry": "B3g", "relative_intensity": null, "raman_active": true, "kinetic_energy": "O 94%", "motion": "stretches Cu–O and Zn–O"}, {"frequency_cm-1": 481, "symmetry": "B2g", "relative_intensity": null, "raman_active": true, "kinetic_energy": "O 99%", "motion": "stretches Cu–O"}, {"frequency_cm-1": 485, "symmetry": "B3u (∥ a)", "relative_intensity": 19, "raman_active": false, "kinetic_energy": "O 77%, Cu 21%", "motion": "stretches Cu–O"}, {"frequency_cm-1": 488, "symmetry": "Au", "relative_intensity": null, "raman_active": false, "kinetic_energy": "O 85%, Pd 15%"}, {"frequency_cm-1": 498, "symmetry": "B1g", "relative_intensity": null, "raman_active": true, "kinetic_energy": "O 100%"}, {"frequency_cm-1": 504, "symmetry": "Au", "relative_intensity": null, "raman_active": false, "kinetic_energy": "O 93%", "motion": "stretches Cu–O"}, {"frequency_cm-1": 506, "symmetry": "B2u (∥ b)", "relative_intensity": 2, "raman_active": false, "kinetic_energy": "O 84%"}, {"frequency_cm-1": 516, "symmetry": "Ag", "relative_intensity": null, "raman_active": true, "kinetic_energy": "O 99%"}, {"frequency_cm-1": 524, "symmetry": "B3g", "relative_intensity": null, "raman_active": true, "kinetic_energy": "O 98%"}, {"frequency_cm-1": 538, "symmetry": "B2u (∥ b)", "relative_intensity": 100, "raman_active": false, "kinetic_energy": "O 76%, Pd 19%"}, {"frequency_cm-1": 542, "symmetry": "B1u (∥ c)", "relative_intensity": 72, "raman_active": false, "kinetic_energy": "O 82%, Pd 17%"}, {"frequency_cm-1": 544, "symmetry": "B2g", "relative_intensity": null, "raman_active": true, "kinetic_energy": "O 98%", "motion": "stretches Zn–O"}, {"frequency_cm-1": 554, "symmetry": "B3g", "relative_intensity": null, "raman_active": true, "kinetic_energy": "O 100%"}, {"frequency_cm-1": 564, "symmetry": "B2u (∥ b)", "relative_intensity": 3, "raman_active": false, "kinetic_energy": "O 84%", "motion": "stretches Zn–O"}, {"frequency_cm-1": 572, "symmetry": "Ag", "relative_intensity": null, "raman_active": true, "kinetic_energy": "O 98%", "motion": "stretches Zn–O and Cu–O"}, {"frequency_cm-1": 600, "symmetry": "B1u (∥ c)", "relative_intensity": 6, "raman_active": false, "kinetic_energy": "O 90%", "motion": "stretches Cu–O and Zn–O"}, {"frequency_cm-1": 600, "symmetry": "B3u (∥ a)", "relative_intensity": 36, "raman_active": false, "kinetic_energy": "O 81%, Pd 19%", "motion": "stretches Zn–O"}, {"frequency_cm-1": 620, "symmetry": "Ag", "relative_intensity": null, "raman_active": true, "kinetic_energy": "O 100%", "motion": "stretches Zn–O"}, {"frequency_cm-1": 626, "symmetry": "B1u (∥ c)", "relative_intensity": 0, "raman_active": false, "kinetic_energy": "O 94%", "motion": "stretches Zn–O"}]}, "ground_state": {"method": "r²SCAN", "program": "dft", "energy_above_hull_meV_per_atom": 1, "magnetic_order": "antiferromagnetic"}, "notes_on_the_results": {"notes": ["The Born charges, as means over directions and each element's atoms, are 1.97 for Cu, 2.40 for Zn, 2.73 for Pd and −1.77 for O. A line's dipole needn't follow from the mean Born charges, since their principal values run from 1.12 to 2.95 for Cu, from 1.32 to 4.17 for Pd and from −2.61 to −0.89 for O.", "The remaining notes are on the crystal's structure and ground state.", "Without a U, the gap in r²SCAN of a compound with moments on an open d shell can be several times too narrow."]}, "run_times": {"this_property": ["r²SCAN finite-difference Γ-point phonons with their ground state (28 atoms, 128 k-points, spin-polarised): 66 min on 16 vCPUs (Intel Xeon).", "r²SCAN single point with Berry-phase polarisation, 43 runs (28 atoms, 180 k-points, spin-polarised): 74 s to 3.3 min each on 16 vCPUs, summing to 72 min.", "HSE06 single point (28 atoms, 30 k-points, spin-polarised): 98 s on 16 vCPUs (AMD EPYC).", "HSE06 DFPT permittivity and Born charges with their ground state (28 atoms, 30 k-points, further k-points of its own for the field's response, spin-polarised): 19 min on 32 vCPUs (Intel Xeon).", "Together these used 47 vCPU-hours."]}}